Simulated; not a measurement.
{"series": "CH3CH2OH* + O* → CH3CH2O* + OH* on Ru(0001)", "what_changes": "the layer that covers the face", "about": "These values are gathered from the members' own records, and the series may have further members that aren't given here. A pair of members is compared in the methods that have both. The methods disagree on it if two put it in opposite orders, each by more than any stated margin, and it's otherwise too close to tell if one is within that margin. Signs are counted likewise. A percentage is null where the mean size is within the margin. Agreement between methods doesn't show that they're right.", "quantities": [{"quantity": "the top above the reactants, in eV", "methods_and_checks": ["Plane-wave PAW DFT. rev-vdW-DF2 made the structures and vibrations, from starts that learned potentials proposed, and r²SCAN+rVV10, optB88-vdW and RPBE are single points on those structures. optB88-vdW is close kin to rev-vdW-DF2, so their agreement shows little. RPBE has no dispersion, so it binds large fragments too weakly, to the slab and to each other. A star marks what is adsorbed. Energies are electronic, with no zero-point energy unless they say so. PET-MAD ran with D3 dispersion. A covered cell keeps its whole layer, and no barrier to getting through that is counted. Against 15 barriers of small molecules on Ru, Rh, Ir and NiAl, derived from measurements (three are those of functionals that match molecular beams, one of them RPBE), the mean absolute error was 0.41 eV (46% of the mean size) in rev-vdW-DF2, 0.50 (55%) in r²SCAN+rVV10, 0.35 (39%) in optB88-vdW and 0.16 (18%) in RPBE. On average rev-vdW-DF2 put the 7 from the gas 0.56 eV (77%) too low, the 5 splittings on the surface 0.29 eV (31%) too low and the 3 recombinations 0.28 eV (22%) too high. In rev-vdW-DF2, 29 differences between them of over 0.2 eV (0.87 on average) were 58% off, and 86% had the right sign. So rev-vdW-DF2 missed our pass mark (0.2 eV and 25%, with differences under 50% off and 85% right in sign). RPBE met it. Trends between faces are barely tested. No measured case had a halogen, a precursor or a large ligand, or was on Mo or a silicide. That check is of clean faces. Among spectators only two values were checked, water's binding among O on Ru and CO's barrier to burning among O on Rh (with 0.44 of a layer, against the measured 0.5), and the mean absolute error was 0.18 eV (20% of the mean size) in rev-vdW-DF2, 0.33 (37%) in r²SCAN+rVV10, 0.18 (21%) in optB88-vdW and 0.27 (30%) in RPBE. These are too few for a pass."], "members": [{"member": "none", "rev-vdW-DF2": 0.45, "r²SCAN+rVV10": 0.52, "optB88-vdW": 0.47, "RPBE": 0.57}, {"member": "O*, 10 in the cell, or 9.8 a nm²", "note": "Its own record lists doubts.", "rev-vdW-DF2": 0.33, "r²SCAN+rVV10": 0.32, "optB88-vdW": 0.34, "RPBE": 0.48}], "agreement": {"margin": 0.05, "all methods but RPBE": {"on_each_member's_sign": {"agree": 2, "disagree": 0}, "on_each_pair's_order": {"agree": 1, "disagree": 0}}, "all methods": {"on_each_member's_sign": {"agree": 2, "disagree": 0}, "on_each_pair's_order": {"agree": 1, "disagree": 0}}, "r²SCAN+rVV10 against rev-vdW-DF2": {"on_each_member's_sign": {"agree": 2, "disagree": 0}, "on_each_pair's_order": {"agree": 1, "disagree": 0}, "mean_difference": 0.03, "mean_absolute_difference_as_percent_of_the_mean_size": 10.3, "mean_absolute_difference_in_changes_between_members_as_percent_of_their_mean_size": 66.7}, "optB88-vdW against rev-vdW-DF2": {"on_each_member's_sign": {"agree": 2, "disagree": 0}, "on_each_pair's_order": {"agree": 1, "disagree": 0}, "mean_difference": 0.015, "mean_absolute_difference_as_percent_of_the_mean_size": 3.8, "mean_absolute_difference_in_changes_between_members_as_percent_of_their_mean_size": 8.3}, "RPBE against rev-vdW-DF2": {"on_each_member's_sign": {"agree": 2, "disagree": 0}, "on_each_pair's_order": {"agree": 1, "disagree": 0}, "mean_difference": 0.135, "mean_absolute_difference_as_percent_of_the_mean_size": 34.6, "mean_absolute_difference_in_changes_between_members_as_percent_of_their_mean_size": 25.0}}}]}